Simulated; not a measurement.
{"material": "amorphous SiO₂/largely crystalline HfO₂ with an oxide layer of 75% Pm and 25% Ce", "family": "dipole layers between amorphous silica and largely crystalline hafnia", "design": {"dopant": "Ce", "codopant": "Pm", "share": 75}, "added_cations_1e14_per_cm2": {"Ce": 1.81, "Pm": 5.44}, "method": "Learned potentials made this structure. NEP89 quenched the two films, and PET-MAD relaxed them, and then, with every mass set to 25 u, melted the middle of the stack at 5000 K, held it at 3200 K for 4.5 ps, cooled it to 1400 K in 9 ps and then to 100 K, and relaxed it. r²SCAN in our DFT code at 500 eV (PAW, Γ point, dipole correction) then relaxed it for up to 12 steps, towards 0.12 eV/Å. Atoms tagged 0 stayed where the potentials put them, and those tagged 2 moved as one body. The undoped stacks' and crystalline oxides' values were calculated beforehand in our DFT code, with the same PAW files. A threshold shift is the vacuum step of a blank, which is the same stack with a layer of HfO₂, less this stack's. The learned potential is poor for open 4f shells, so it melted La in place of Pm, and only the DFT relaxation tells the two apart. There Pm is trivalent, with its 4f electrons held in the core, so their levels are left out of the gap.", "check_against_measurements": "This method missed its check: for six elements, differences between mean shifts were 0.32 V off, where 0.25 was allowed and predicting no change gives 0.44. That supports a large change's direction, and not its size. The other quantities are unchecked. No measured shift was compared for Ce. No measured shift was compared for Pm.", "limits": "There is no silicon channel, gate metal or fixed charge, and the layer was put at the interface by hand. The potentials have no explicit long-range electrostatics. PET-MAD's energies favour large dipoles more than r²SCAN's do, so it probably exaggerates differences between layers. The slab's free faces can set its gap. The melt's height is fixed by an assumed volume for each oxide, which the added thickness mostly repeats.", "note": "This is one small glass. Its step scatters from glass to glass by 0.6 to 1.2 V, depending on the layer, so only the mean of many is a prediction. A state's shares are as our DFT code divides it among the atoms, and another division would give other shares.", "caution": "Some of these results are doubtful; see the notes after them.", "zero_of_the_shifts": "The blank only adds HfO₂ to HfO₂, which should shift nothing, yet its vacuum step lies 0.26 ± 0.05 V from that of the stack with no layer, for an unknown cause. So the zero of these shifts is unsure by about that much, and those from the blank were mostly more negative than the measured ones.", "threshold_shift_of_all_cells_V": {"mean": -0.546, "standard_error": 0.064, "cells": 127, "mean_from_the_stack_with_no_layer": -0.279}, "r2SCAN": {"vacuum_step_hafnia_less_silica_eV": -0.246, "slab_gap_eV": 1.762, "highest_filled_state_shares": {"O": 0.91, "Si": 0.0, "Hf": 0.02, "Pm": 0.04, "Ce": 0.03}, "lowest_empty_state_shares": {"O": 0.04, "Si": 0.0, "Hf": 0.0, "Pm": 0.0, "Ce": 0.96}, "threshold_shift_V": -1.123, "largest_force_left_eV_per_angstrom": 0.127, "dopants": {"Ce": {"effective_coordination_number": 5.1, "oxygen_bond_angstrom": 2.223, "share_of_its_oxygens_on_Si": 0.18, "share_of_its_oxygens_on_Hf": 0.64}, "Pm": {"effective_coordination_number": 4.89, "oxygen_bond_angstrom": 2.349, "share_of_its_oxygens_on_Si": 0.43, "share_of_its_oxygens_on_Hf": 0.43}}, "Si_O_Si_bridges": 43, "oxygens_on_one_Si": 10, "O_O_bonds": 0}, "structure_from_the_learned_potentials": {"cell_angstrom": [10.5, 10.5, 29.0], "elements": "O O Si O O O O Si Si O O Si O O O Si O O Si Si Si O O Si O O O Si O O Si Si O O O O O Si Si O O O Si Si O O Si O O Si O O O O O O O O O Si O Si Si O O O O Si Si O O Si Hf O O O Hf Hf O O O Hf O Hf O Hf Hf O O Hf Hf O O O O Hf O O O O Hf Hf O Hf Hf O O O O O O O O O Hf Hf Hf Hf O O O O O Hf O O Hf O O O O Hf O O O Hf Hf O O O Hf O O O Pm O Ce Pm O O Ce O Pm O O O O O O O Pm O Pm Pm O", "tags": "100010111010110001101101111100110011101101010001000101011110010100001000112212121111212222222122211212122112112211121222122111111112122211221221111111111111111111111", "positions_angstrom": [[10.09, 3.17, 9.638], [0.514, 7.755, 7.816], [7.578, 5.099, 5.855], [5.448, 2.96, 7.209], [10.125, 0.923, 11.145], [6.96, 9.418, 5.638], [5.893, 6.115, 9.71], [9.353, 4.51, 10.154], [2.652, 0.546, 9.246], [1.35, 4.02, 5.27], [9.203, 1.804, 15.268], [0.034, 3.964, 6.255], [1.339, 1.434, 9.25], [2.188, 8.735, 13.798], [3.249, 5.728, 5.501], [6.077, 6.374, 8.108], [7.47, 6.648, 5.281], [9.782, 5.926, 9.465], [10.286, 1.543, 9.681], [3.808, 7.034, 6.265], [6.908, 3.107, 11.06], [7.799, 4.119, 10.104], [5.039, 7.69, 5.436], [8.408, 7.916, 13.889], [1.266, 6.545, 11.897], [7.163, 10.316, 10.819], [6.218, 1.981, 10.066], [4.957, 5.006, 10.485], [6.71, 7.757, 7.542], [0.316, 5.029, 7.446], [6.285, 0.408, 9.576], [4.113, 9.36, 10.889], [4.504, 6.445, 7.639], [2.979, 3.756, 7.342], [7.718, 2.62, 12.33], [2.935, 0.06, 10.828], [9.828, 4.697, 11.711], [4.164, 3.02, 8.166], [0.108, 5.704, 12.746], [8.024, 8.9, 12.649], [4.05, 3.232, 5.018], [1.907, 6.165, 9.364], [5.555, 2.891, 5.603], [6.696, 9.858, 12.346], [9.461, 0.794, 8.449], [3.743, 1.508, 8.574], [9.966, 0.881, 6.919], [4.977, 9.882, 9.612], [0.534, 10.145, 6.607], [2.902, 4.169, 5.75], [2.411, 9.718, 8.346], [9.575, 6.866, 13.24], [6.595, 4.036, 5.09], [5.75, 4.146, 11.594], [0.008, 2.388, 6.642], [6.735, 1.902, 16.482], [5.184, 9.138, 12.067], [3.703, 5.652, 11.275], [3.089, 8.094, 10.763], [0.559, 6.25, 8.457], [9.084, 4.483, 5.689], [2.504, 8.18, 15.302], [1.488, 8.949, 7.26], [4.371, 3.956, 9.436], [8.576, 0.774, 6.109], [6.12, 1.372, 5.427], [6.996, 5.216, 7.39], [7.029, 0.372, 6.364], [2.491, 6.589, 10.815], [2.605, 8.134, 6.374], [6.599, 0.377, 7.988], [6.583, 7.89, 5.917], [5.825, 7.12, 15.974], [3.062, 9.04, 20.301], [6.57, 5.526, 23.974], [1.651, 0.278, 22.168], [4.46, 3.793, 19.817], [2.762, 9.025, 22.45], [0.506, 0.149, 18.166], [9.428, 3.776, 21.97], [0.821, 4.751, 17.168], [1.847, 5.665, 18.646], [8.326, 9.036, 20.267], [9.562, 3.769, 19.921], [4.128, 2.028, 23.938], [1.829, 9.032, 18.543], [0.176, 0.274, 23.555], [4.181, 0.279, 21.974], [9.377, 2.027, 23.929], [2.765, 2.028, 22.459], [8.012, 5.525, 22.446], [9.375, 5.53, 23.925], [6.572, 9.021, 23.975], [5.573, 2.046, 19.991], [1.319, 2.026, 23.982], [5.427, 0.272, 23.559], [4.179, 3.775, 21.975], [0.357, 9.043, 20.047], [3.183, 0.148, 18.26], [6.898, 3.773, 22.167], [4.474, 7.269, 19.854], [5.426, 7.273, 23.552], [7.329, 5.636, 16.517], [5.426, 3.774, 23.56], [8.014, 2.025, 22.452], [8.282, 5.555, 20.298], [3.049, 5.52, 20.346], [1.649, 3.776, 22.169], [3.076, 2.037, 20.251], [5.605, 8.968, 19.972], [9.426, 7.274, 21.963], [6.898, 0.274, 22.165], [0.301, 5.426, 19.93], [5.804, 7.16, 18.119], [7.004, 2.026, 18.465], [0.174, 3.776, 23.558], [7.035, 9.056, 18.452], [2.762, 5.527, 22.452], [1.318, 5.528, 23.976], [9.43, 0.279, 21.967], [0.26, 2.174, 19.72], [4.176, 7.273, 21.968], [6.571, 2.022, 23.978], [4.461, 0.264, 19.848], [8.288, 1.988, 20.303], [4.709, 5.474, 15.525], [9.667, 0.282, 19.806], [8.432, 7.301, 18.29], [8.378, 0.243, 18.252], [4.129, 8.322, 15.581], [1.868, 6.687, 15.501], [0.173, 7.275, 23.55], [3.121, 4.012, 18.227], [1.645, 7.276, 22.158], [4.128, 9.024, 23.925], [8.012, 9.024, 22.444], [7.065, 5.464, 18.556], [5.852, 3.816, 18.216], [6.896, 7.275, 22.157], [1.32, 9.022, 23.975], [9.688, 7.335, 19.863], [9.378, 9.026, 23.92], [4.127, 5.528, 23.93], [0.571, 4.685, 13.888], [9.962, 6.433, 16.307], [3.079, 7.296, 18.375], [10.274, 0.26, 15.916], [6.274, 3.728, 15.259], [1.404, 1.956, 16.257], [5.574, 5.534, 20.06], [1.897, 2.019, 18.219], [9.345, 8.606, 15.024], [2.664, 4.297, 15.481], [7.104, 7.129, 14.355], [1.69, 9.141, 16.387], [4.33, 2.647, 15.246], [0.414, 0.463, 13.803], [8.401, 3.764, 18.328], [5.815, 0.263, 18.266], [6.417, 0.279, 13.606], [9.824, 2.413, 13.171], [0.549, 7.314, 18.217], [0.69, 9.404, 12.374], [5.249, 0.301, 15.703], [6.675, 8.98, 16.459]]}, "structure_after_r2SCAN": {"cell_angstrom": [10.5, 10.5, 29.0], "elements": "O O Si O O O O Si Si O O Si O O O Si O O Si Si Si O O Si O O O Si O O Si Si O O O O O Si Si O O O Si Si O O Si O O Si O O O O O O O O O Si O Si Si O O O O Si Si O O Si Hf O O O Hf Hf O O O Hf O Hf O Hf Hf O O Hf Hf O O O O Hf O O O O Hf Hf O Hf Hf O O O O O O O O O Hf Hf Hf Hf O O O O O Hf O O Hf O O O O Hf O O O Hf Hf O O O Hf O O O Pm O Ce Pm O O Ce O Pm O O O O O O O Pm O Pm Pm O", "tags": "100010111010110001101101111100110011101101010001000101011110010100001000112212121111212222222122211212122112112211121222122111111112122211221221111111111111111111111", "positions_angstrom": [[10.099, 3.209, 9.387], [0.514, 7.755, 7.816], [7.578, 5.099, 5.855], [5.448, 2.96, 7.209], [10.038, 1.086, 11.106], [6.96, 9.418, 5.638], [5.915, 6.09, 9.704], [9.401, 4.487, 10.08], [2.692, 0.517, 9.275], [1.35, 4.02, 5.27], [9.474, 1.9, 15.118], [0.034, 3.964, 6.255], [1.359, 1.389, 9.309], [2.433, 8.81, 13.271], [3.249, 5.728, 5.501], [6.077, 6.374, 8.108], [7.47, 6.648, 5.281], [9.763, 5.95, 9.441], [10.29, 1.604, 9.626], [3.808, 7.034, 6.265], [6.977, 3.114, 11.196], [7.855, 4.089, 10.195], [5.039, 7.69, 5.436], [8.616, 7.797, 13.616], [1.292, 6.599, 11.77], [7.323, 10.127, 10.593], [6.351, 1.923, 10.226], [4.992, 4.981, 10.495], [6.71, 7.757, 7.542], [0.316, 5.029, 7.446], [6.342, 0.405, 9.579], [4.188, 9.3, 10.887], [4.504, 6.445, 7.639], [2.979, 3.756, 7.342], [7.745, 2.808, 12.557], [2.933, -0.028, 10.853], [10.049, 4.556, 11.571], [4.164, 3.02, 8.166], [0.315, 5.572, 12.608], [8.394, 8.737, 12.283], [4.05, 3.232, 5.018], [1.933, 6.126, 9.3], [5.555, 2.891, 5.603], [6.945, 9.614, 12.116], [9.461, 0.794, 8.449], [3.743, 1.508, 8.574], [9.966, 0.881, 6.919], [4.961, 9.998, 9.628], [0.534, 10.145, 6.607], [2.902, 4.169, 5.75], [2.411, 9.718, 8.346], [9.665, 6.499, 13.282], [6.595, 4.036, 5.09], [5.764, 4.137, 11.626], [0.008, 2.388, 6.642], [7.021, 1.852, 15.982], [5.391, 8.927, 11.894], [3.702, 5.602, 11.248], [3.226, 8.033, 10.549], [0.559, 6.25, 8.457], [9.084, 4.483, 5.689], [2.735, 8.193, 14.755], [1.488, 8.949, 7.26], [4.428, 3.918, 9.444], [8.576, 0.774, 6.109], [6.12, 1.372, 5.427], [6.996, 5.216, 7.39], [7.029, 0.372, 6.364], [2.553, 6.588, 10.73], [2.605, 8.134, 6.374], [6.599, 0.377, 7.988], [6.583, 7.89, 5.917], [6.0, 7.092, 15.51], [3.471, 9.02, 19.758], [6.99, 5.493, 23.433], [2.072, 0.245, 21.627], [4.867, 3.768, 19.273], [3.182, 8.992, 21.909], [0.956, 0.136, 17.713], [9.848, 3.743, 21.428], [1.215, 4.729, 16.673], [2.246, 5.64, 18.146], [8.733, 8.999, 19.712], [9.968, 3.739, 19.381], [4.548, 1.995, 23.397], [2.24, 8.994, 18.021], [0.596, 0.242, 23.014], [4.602, 0.246, 21.433], [9.797, 1.994, 23.388], [3.185, 1.995, 21.918], [8.432, 5.492, 21.905], [9.795, 5.498, 23.384], [6.992, 8.988, 23.433], [5.983, 2.035, 19.457], [1.739, 1.993, 23.441], [5.847, 0.239, 23.018], [4.599, 3.742, 21.434], [0.765, 9.001, 19.529], [3.652, 0.083, 17.667], [7.318, 3.74, 21.626], [4.878, 7.225, 19.327], [5.846, 7.24, 23.011], [7.609, 5.59, 15.948], [5.846, 3.741, 23.019], [8.434, 1.992, 21.911], [8.687, 5.537, 19.75], [3.466, 5.489, 19.81], [2.069, 3.743, 21.628], [3.494, 1.985, 19.697], [6.01, 8.92, 19.46], [9.846, 7.242, 21.422], [7.318, 0.241, 21.624], [0.706, 5.389, 19.418], [6.19, 7.122, 17.635], [7.404, 2.017, 17.927], [0.594, 3.743, 23.016], [7.415, 8.995, 17.929], [3.182, 5.494, 21.911], [1.738, 5.495, 23.435], [9.85, 0.246, 21.426], [0.671, 2.17, 19.169], [4.596, 7.24, 21.427], [6.991, 1.989, 23.437], [4.874, 0.229, 19.316], [8.7, 1.941, 19.748], [4.914, 5.428, 15.106], [10.085, 0.258, 19.287], [8.846, 7.235, 17.714], [8.844, 0.181, 17.664], [4.354, 8.312, 15.064], [2.07, 6.7, 14.886], [0.594, 7.242, 23.008], [3.512, 3.994, 17.683], [2.065, 7.243, 21.616], [4.549, 8.99, 23.384], [8.432, 8.991, 21.903], [7.463, 5.428, 18.001], [6.236, 3.784, 17.662], [7.316, 7.242, 21.616], [1.74, 8.989, 23.433], [10.08, 7.302, 19.328], [9.798, 8.993, 23.379], [4.547, 5.495, 23.389], [0.908, 4.485, 13.62], [10.372, 6.415, 15.867], [3.487, 7.258, 17.834], [10.465, 0.245, 15.647], [6.459, 3.691, 14.865], [1.69, 1.975, 15.785], [5.989, 5.487, 19.528], [2.345, 1.983, 17.675], [9.59, 8.534, 14.679], [2.948, 4.236, 15.071], [7.165, 7.198, 13.867], [1.95, 9.115, 15.887], [4.535, 2.543, 14.877], [0.543, 0.513, 13.546], [8.79, 3.741, 17.79], [6.27, 0.228, 17.801], [6.715, 0.062, 13.352], [9.991, 2.456, 13.085], [0.958, 7.283, 17.711], [0.762, 9.532, 12.107], [5.544, 0.279, 15.367], [6.926, 8.947, 15.99]]}, "notes_on_the_results": {"known_limit": "Where our DFT code holds a lanthanide's 4f shell in the core, it uses pslibrary's PAW files with an added f projector. That projector was set by agreement with VASP, so a repeat in VASP isn't wholly independent. "}, "run_times": ["melt and quench of 2 cells with the learned potential PET-MAD, 64 runs (165 atoms): 2,588 to 6,067 s each on 4 vCPUs (AMD EPYC, Intel Xeon).", "r²SCAN relaxation in our DFT code, 128 runs (165 atoms): 529 to 2,604 s each on 16 vCPUs (AMD EPYC, Intel Xeon).", "HSE06 single point in our DFT code, 4 runs (165 atoms): 817 to 1,322 s each on 16 vCPUs (AMD EPYC, Intel Xeon)."]}